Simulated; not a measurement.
{"formula": "In2GaSnSe6", "space_group": "C2/c", "property": "Mössbauer parameters", "of": {"nucleus": "119Sn"}, "method": {"name": "r²SCAN+rVV10", "program": "dft", "known_error": "In our tests its isomer shifts missed 27 measured ones by 0.12 mm/s on average, and its splittings were typically a quarter off, and too large for tin(II)."}, "notes": ["The parameters are for atoms at rest. Velocities are for the γ ray of 23.87 keV. The splitting has the sign of eQVzz, for the excited level's tabulated quadrupole moment Q of −132 mb (Stone, IAEA, INDC(NDS)-0833, 2021).", "The isomer shift is against CaSnO₃ or SnO₂, from the density at the nucleus by a straight line that is fitted to the measured shifts of 27 sites. How well it ranks similar crystals hasn't been tested.", "Spin–orbit coupling is left out, which can move the gradients at and beside In and Sn. In our tests it moved some heavy elements' by next to nothing, and Bi's in Bi₂Se₃ by over half."], "values": {"sites": {"Sn": {"isomer_shift_mm_per_s": 2.95, "quadrupole_splitting_mm_per_s": 0.33, "Vzz_1e21_V_per_m2": -3.84, "asymmetry": 0.44, "Vzz_axis": "at 25° to its shortest bond (to Se)"}}}, "structure": {"cell": {"a": 12.41, "b": 13.229, "c": 7.11, "beta": 111}, "sites": [["In", "8f", 0.1202, 0.0868, 0.1553], ["Ga", "4e", 0, 0.6697, 0.25], ["Sn", "4e", 0, 0.3974, 0.25], ["Se", "8f", 0.1192, 0.0968, 0.5249], ["Se", "8f", 0.1306, 0.4413, 0.6599], ["Se", "8f", 0.1389, 0.2763, 0.0716]], "relaxed_in": "r²SCAN+rVV10", "starting_structure": "a calculated one from the Alexandria database"}, "ground_state": {"method": "r²SCAN+rVV10", "program": "dft", "energy_above_hull_meV_per_atom": 102, "magnetic_order": "none"}, "notes_on_the_results": {"notes": ["By Löwdin's projections, Sn's valence shell holds 1.68 s and 1.80 p electrons, of which the p orbital along the axis of Vzz holds 0.61 electrons, and the two across it 0.60 each on average. These counts move charge from anions to cations, so they compare only between sites with like neighbours, and to about 0.03 electron. In our tests an imbalance of under 0.2 electron followed the gradient poorly. In a few test crystals an s electron was worth about +3.6 mm/s of shift, and a p electron −0.4."]}, "run_times": {"this_property": ["r²SCAN+rVV10 single point with electric field gradients, 2 runs (20 atoms): 26 s (175 k-points) and 37 s (350 k-points) on 16 vCPUs (AMD EPYC).", "r²SCAN+rVV10 single point (20 atoms, 175 k-points): 36 s on 16 vCPUs (AMD EPYC).", "Together these used 26 vCPU-minutes."]}}